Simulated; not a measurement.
{"formula": "In4P6N12S", "space_group": "Cm", "property": "second-order optical susceptibility", "method": {"name": "r²SCAN perturbation theory to third order, for the electrons at low frequency with the ions held", "program": "The DFT code, with our own scripts for the figures over directions", "known_error": "In our tests on CdTe, ZnGeP₂, GaAs and ZnO, whose gaps in r²SCAN are under 1.5 eV, the largest entries were 1.2, 1.2, 1.35 and 3.2 times those measured with infrared light (ZnO's by Zu et al., arXiv:2304.14532), and a smaller entry was far rougher."}, "notes": ["The response has local fields but no excitons, and keeps r²SCAN's own gap, which is about 1.1 eV on its k-mesh, though a mesh can miss the band edges.", "d is half of χ⁽²⁾, in Voigt's notation with x along a, y along b and z normal to both. Symmetry, and Kleinman's at low frequency, gives the entries that aren't listed, and all change sign in the inverted crystal.", "A powder's d is Kurtz and Perry's root mean square over orientations, which ignores phase matching. The largest d is a size, without its sign."], "values": {"powder_d_pm_per_V": 10.3, "largest_d_with_pump_and_harmonic_polarised_alike_pm_per_V": 21.4, "light_polarised_for_that_d": "at θ = 48° from z and φ = 0° from x", "d_pm_per_V": {"d33": 9.67, "d31": 9.62, "d11": 7.48, "d13": 4.79, "d32": 3.88, "d12": -2.7}, "refractive_indices_for_light_polarised": {"along b": 2.314, "at θ = 88° from z and φ = 180° from x": 2.33, "at θ = 2° from z and φ = 0° from x": 2.404}, "miller_ratio_pm_per_V": 0.111}, "structure": {"cell": {"a": 8.761, "b": 11.807, "c": 7.432, "beta": 126.12}, "sites": [["In", "2a", 0, 0, 0], ["In", "2a", 0.2302, 0, 0.534], ["In", "4b", 0.2799, 0.3238, 0.2581], ["P", "4b", 0.0848, 0.3749, 0.4992], ["P", "4b", 0.3357, 0.1283, -0.0034], ["P", "4b", 0.4539, 0.2558, 0.7496], ["N", "2a", 0.2679, 0, 0.9666], ["N", "2a", 0.5191, 0, 0.5138], ["N", "4b", 0.0229, 0.337, 0.249], ["N", "4b", 0.1683, 0.211, 0.9675], ["N", "4b", 0.3134, 0.3643, 0.6621], ["N", "4b", 0.379, 0.1533, 0.8181], ["N", "4b", 0.4609, 0.2173, 0.5388], ["S", "2a", 0.7154, 0, 0.0677]], "relaxed_in": "r²SCAN", "starting_structure": "a guess, made by putting other elements into another crystal's structure, and relaxing or resizing it with learned potentials"}, "ground_state": {"method": "r²SCAN", "program": "dft", "energy_above_hull_meV_per_atom": 80, "magnetic_order": "none"}, "notes_on_the_results": {"notes": ["Miller's ratio is the powder's d over the cube of the mean linear susceptibility. The run bounds its own numerical error at 0.13 pm/V in an entry of d.", "The remaining notes are on the crystal's structure and ground state.", "At its size, the gap in r²SCAN is typically 20 to 40% too narrow, by our tests, and can be under half the real one."]}, "run_times": {"this_property": ["r²SCAN DFPT Raman tensors and χ⁽²⁾ with their ground state (23 atoms, 3×3×3 k-mesh, further k-points of its own for the field's response): 4.6 min on 16 vCPUs (AMD EPYC)."]}}